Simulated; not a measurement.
{"material": "amorphous SiO₂/largely crystalline HfO₂ with an oxide layer of 50% Mg and 50% U", "family": "dipole layers between amorphous silica and largely crystalline hafnia", "design": {"dopant": "U", "codopant": "Mg", "share": 50}, "added_cations_1e14_per_cm2": {"Mg": 3.63, "U": 3.63}, "method": "Learned potentials made this structure. NEP89 quenched the two films, and PET-MAD relaxed them, and then, with every mass set to 25 u, melted the middle of the stack at 5000 K, held it at 3200 K for 4.5 ps, cooled it to 1400 K in 9 ps and then to 100 K, and relaxed it. r²SCAN at 500 eV (PAW, Γ point, dipole correction) then relaxed it for up to 12 steps, towards 0.12 eV/Å. Atoms tagged 0 stayed where the potentials put them, and those tagged 2 moved as one body. The undoped stacks' and crystalline oxides' values were calculated beforehand in the DFT code, with the same PAW files. A threshold shift is the vacuum step of a blank, which is the same stack with a layer of HfO₂, less this stack's.", "check_against_measurements": "This method missed its check: for six elements, differences between mean shifts were 0.32 V off, where 0.25 was allowed and predicting no change gives 0.44. That supports a large change's direction, and not its size. The other quantities are unchecked. No measured shift was compared for U.", "limits": "There is no silicon channel, gate metal or fixed charge, and the layer was put at the interface by hand. The potentials have no explicit long-range electrostatics. PET-MAD's energies favour large dipoles more than r²SCAN's do, so it probably exaggerates differences between layers. The slab's free faces can set its gap. The melt's height is fixed by an assumed volume for each oxide, which the added thickness mostly repeats.", "note": "This is one small glass. Its step scatters from glass to glass by 0.6 to 1.2 V, depending on the layer, so only the mean of many is a prediction. A state's shares are as the DFT code divides it among the atoms, and another division would give other shares.", "zero_of_the_shifts": "The blank only adds HfO₂ to HfO₂, which should shift nothing, yet its vacuum step lies 0.26 ± 0.05 V from that of the stack with no layer, for an unknown cause. So the zero of these shifts is unsure by about that much, and those from the blank were mostly more negative than the measured ones.", "threshold_shift_of_all_cells_V": {"mean": -0.366, "standard_error": 0.068, "cells": 126, "mean_from_the_stack_with_no_layer": -0.092}, "r2SCAN": {"vacuum_step_hafnia_less_silica_eV": -2.129, "slab_gap_eV": 0.694, "highest_filled_state_shares": {"O": 0.94, "Si": 0.04, "Hf": 0.0, "Mg": 0.01, "U": 0.0}, "lowest_empty_state_shares": {"O": 0.12, "Si": 0.0, "Hf": 0.01, "Mg": 0.0, "U": 0.87}, "threshold_shift_V": 1.355, "largest_force_left_eV_per_angstrom": 0.106, "dopants": {"Mg": {"effective_coordination_number": 4.57, "oxygen_bond_angstrom": 2.019, "share_of_its_oxygens_on_Si": 0.53, "share_of_its_oxygens_on_Hf": 0.33}, "U": {"effective_coordination_number": 3.83, "oxygen_bond_angstrom": 1.964, "share_of_its_oxygens_on_Si": 0.12, "share_of_its_oxygens_on_Hf": 0.47}}, "Si_O_Si_bridges": 43, "oxygens_on_one_Si": 10, "O_O_bonds": 0}, "structure_from_the_learned_potentials": {"cell_angstrom": [10.5, 10.5, 29.0], "elements": "O O O O O O Si O O O O Si O Si O O O O O O Si Si O O O Si O O Si Si O O Si O O O Si Si O O O Si O Si O Si O O O O O Si Si Si O O Si Si O Si O Si O Si O O O Si O O O Si O O O Hf O O O Hf Hf Hf O O O Hf Hf O O O O O O O O O O O Hf O O Hf O Hf O Hf O O Hf Hf O O Hf O O Hf Hf Hf O O O O O Hf Hf Hf O O O O O O Hf O O O Hf Hf O O Hf Hf O O Mg O O U O O Mg O O O O O O Mg Mg U U O O O O O U O", "tags": "100011010110110101000100011010111101001101001011100110001101101100100010121122221211212212122221111112212112212121122112222121111212211211122212111111111111111111111111", "positions_angstrom": [[0.272, 5.389, 12.387], [0.661, 9.747, 8.051], [6.392, 0.08, 5.787], [7.056, 6.276, 7.676], [7.332, 9.901, 16.301], [6.591, 4.323, 9.454], [3.548, 4.322, 8.298], [0.656, 0.657, 13.012], [1.014, 5.761, 5.429], [1.963, 9.153, 10.659], [5.197, 7.746, 15.056], [2.032, 4.522, 5.727], [3.524, 6.359, 11.857], [6.396, 9.248, 9.796], [0.21, 8.219, 5.933], [8.586, 2.003, 9.31], [8.786, 9.761, 6.776], [3.618, 5.324, 9.533], [6.623, 9.384, 8.201], [3.448, 2.837, 8.946], [7.683, 5.137, 8.607], [5.166, 8.509, 13.618], [4.848, 4.446, 7.329], [6.923, 8.059, 5.851], [3.56, 4.6, 5.076], [10.319, 6.084, 9.404], [4.916, 4.035, 11.494], [0.083, 6.417, 7.84], [1.603, 10.144, 9.44], [8.781, 2.547, 7.801], [7.4, 8.08, 10.407], [2.398, 3.964, 11.532], [1.363, 1.133, 14.458], [4.12, 2.173, 16.01], [0.452, 0.403, 5.673], [8.946, 0.893, 11.674], [10.4, 6.648, 6.23], [6.131, 1.59, 6.354], [0.57, 4.711, 9.835], [8.826, 7.24, 12.441], [1.228, 3.154, 5.279], [0.836, 4.252, 11.385], [7.602, 1.926, 6.913], [0.953, 1.858, 6.24], [0.176, 7.191, 10.545], [5.069, 4.354, 5.722], [8.736, 5.82, 9.611], [4.926, 8.879, 10.104], [7.169, 2.754, 11.427], [2.431, 1.623, 6.849], [10.278, 2.245, 7.294], [0.023, 1.305, 11.616], [7.816, 1.475, 10.634], [3.51, 1.493, 8.041], [5.62, 2.829, 5.402], [5.017, 1.381, 7.507], [7.374, 7.152, 11.742], [6.445, 4.18, 11.07], [8.871, 6.285, 5.743], [3.621, 4.97, 11.161], [0.74, 0.813, 10.256], [7.275, 6.494, 6.085], [6.312, 7.834, 12.73], [10.404, 6.963, 12.167], [2.263, 4.556, 7.339], [8.531, 4.134, 7.669], [6.815, 0.251, 10.4], [10.399, 9.663, 6.606], [6.222, 5.468, 5.33], [3.064, 0.186, 8.85], [0.607, 7.894, 13.285], [7.186, 9.444, 6.666], [6.335, 2.008, 14.633], [4.09, 10.276, 23.912], [1.958, 9.721, 18.683], [0.692, 5.701, 18.566], [9.326, 2.629, 21.911], [7.586, 7.835, 23.867], [7.592, 10.278, 23.915], [5.837, 3.876, 23.495], [5.819, 2.886, 19.794], [7.589, 1.218, 22.39], [0.645, 1.459, 20.128], [6.499, 9.345, 18.716], [4.088, 2.583, 23.862], [0.56, 0.56, 18.069], [4.092, 6.463, 22.389], [9.339, 0.099, 22.101], [8.614, 9.745, 14.001], [4.087, 5.026, 23.92], [9.897, 2.329, 18.071], [2.332, 2.622, 21.909], [0.592, 5.022, 23.924], [9.334, 7.876, 21.909], [5.841, 0.1, 22.097], [4.082, 6.686, 20.258], [0.578, 4.119, 20.118], [2.211, 4.271, 18.271], [2.265, 2.873, 19.855], [7.341, 6.655, 20.043], [4.056, 4.001, 19.958], [5.842, 9.128, 23.487], [5.835, 2.626, 21.906], [4.008, 5.399, 18.434], [7.587, 5.027, 23.924], [7.629, 0.416, 18.226], [7.653, 1.465, 20.079], [0.582, 2.58, 23.865], [9.336, 3.877, 23.499], [5.772, 7.919, 19.874], [5.841, 5.347, 22.105], [4.131, 9.237, 19.898], [7.589, 6.466, 22.394], [2.424, 10.447, 14.575], [5.466, 6.894, 18.076], [2.343, 9.125, 23.487], [0.593, 6.46, 22.392], [6.079, 8.375, 16.683], [2.476, 1.714, 18.12], [2.348, 7.872, 21.902], [7.582, 2.584, 23.867], [4.096, 7.833, 23.86], [9.34, 5.35, 22.112], [2.404, 8.062, 19.783], [4.089, 1.214, 22.387], [9.356, 3.119, 19.861], [0.75, 6.86, 20.183], [9.406, 10.157, 18.458], [0.721, 4.276, 16.151], [0.598, 7.831, 23.859], [9.3, 6.048, 14.95], [2.341, 5.344, 22.102], [9.34, 9.129, 23.492], [5.66, 1.552, 18.248], [4.511, 9.814, 16.896], [0.59, 10.272, 23.918], [7.413, 5.597, 18.246], [3.953, 0.246, 18.565], [4.031, 1.486, 20.285], [2.337, 0.096, 22.098], [0.588, 1.212, 22.392], [2.338, 3.876, 23.495], [2.508, 6.809, 18.243], [5.842, 7.875, 21.902], [3.576, 8.062, 11.029], [3.796, 4.815, 16.404], [9.104, 2.381, 14.498], [9.252, 3.354, 16.199], [0.722, 1.426, 15.991], [7.549, 4.362, 16.37], [4.211, 0.288, 15.194], [0.05, 2.896, 11.72], [9.326, 4.799, 18.248], [0.09, 6.947, 17.153], [2.046, 2.6, 14.249], [7.545, 4.013, 19.868], [10.399, 9.319, 15.991], [1.915, 9.302, 12.898], [5.994, 2.906, 16.564], [2.511, 3.307, 16.167], [9.708, 7.716, 15.491], [7.03, 5.554, 11.682], [7.824, 1.825, 16.699], [5.771, 4.268, 18.137], [3.773, 8.758, 12.906], [7.769, 7.181, 16.95], [7.555, 0.653, 14.403], [5.673, 10.056, 14.048]]}, "structure_after_r2SCAN": {"cell_angstrom": [10.5, 10.5, 29.0], "elements": "O O O O O O Si O O O O Si O Si O O O O O O Si Si O O O Si O O Si Si O O Si O O O Si Si O O O Si O Si O Si O O O O O Si Si Si O O Si Si O Si O Si O Si O O O Si O O O Si O O O Hf O O O Hf Hf Hf O O O Hf Hf O O O O O O O O O O O Hf O O Hf O Hf O Hf O O Hf Hf O O Hf O O Hf Hf Hf O O O O O Hf Hf Hf O O O O O O Hf O O O Hf Hf O O Hf Hf O O Mg O O U O O Mg O O O O O O Mg Mg U U O O O O O U O", "tags": "100011010110110101000100011010111101001101001011100110001101101100100010121122221211212212122221111112212112212121122112222121111212211211122212111111111111111111111111", "positions_angstrom": [[0.299, 5.399, 12.358], [0.661, 9.747, 8.051], [6.392, 0.08, 5.787], [7.056, 6.276, 7.676], [7.354, 10.207, 16.041], [6.573, 4.346, 9.46], [3.548, 4.322, 8.298], [0.625, 0.703, 12.878], [1.014, 5.761, 5.429], [1.931, 9.18, 10.63], [5.188, 7.89, 14.896], [2.032, 4.522, 5.727], [3.342, 6.368, 11.858], [6.401, 9.21, 9.778], [0.21, 8.219, 5.933], [8.556, 2.003, 9.307], [8.786, 9.761, 6.776], [3.625, 5.333, 9.534], [6.623, 9.384, 8.201], [3.448, 2.837, 8.946], [7.683, 5.137, 8.607], [5.198, 8.608, 13.438], [4.848, 4.446, 7.329], [6.923, 8.059, 5.851], [3.56, 4.6, 5.076], [10.316, 6.082, 9.382], [4.909, 4.134, 11.543], [0.083, 6.417, 7.84], [1.587, 10.161, 9.398], [8.781, 2.547, 7.801], [7.48, 8.092, 10.36], [2.393, 3.925, 11.492], [1.396, 1.222, 14.246], [4.181, 2.334, 15.707], [0.452, 0.403, 5.673], [8.894, 0.935, 11.635], [10.4, 6.648, 6.23], [6.131, 1.59, 6.354], [0.597, 4.728, 9.798], [8.867, 7.257, 12.428], [1.228, 3.154, 5.279], [0.84, 4.26, 11.335], [7.602, 1.926, 6.913], [0.953, 1.858, 6.24], [0.188, 7.204, 10.506], [5.069, 4.354, 5.722], [8.74, 5.804, 9.623], [4.959, 8.746, 10.076], [7.095, 2.743, 11.41], [2.431, 1.623, 6.849], [10.278, 2.245, 7.294], [-0.029, 1.349, 11.5], [7.739, 1.478, 10.59], [3.51, 1.493, 8.041], [5.62, 2.829, 5.402], [5.017, 1.381, 7.507], [7.429, 7.155, 11.685], [6.429, 4.21, 11.07], [8.871, 6.285, 5.743], [3.577, 4.992, 11.157], [0.7, 0.845, 10.166], [7.275, 6.494, 6.085], [6.348, 7.851, 12.639], [10.438, 6.97, 12.114], [2.263, 4.556, 7.339], [8.531, 4.134, 7.669], [6.759, 0.232, 10.401], [10.399, 9.663, 6.606], [6.222, 5.468, 5.33], [3.064, 0.186, 8.85], [0.641, 7.94, 13.214], [7.186, 9.444, 6.666], [6.363, 2.182, 14.32], [4.168, 10.517, 23.598], [2.017, 9.948, 18.386], [0.801, 5.906, 18.271], [9.404, 2.87, 21.596], [7.664, 8.077, 23.552], [7.67, 10.519, 23.6], [5.915, 4.118, 23.18], [5.919, 3.136, 19.491], [7.667, 1.459, 22.075], [0.711, 1.699, 19.815], [6.584, 9.607, 18.438], [4.166, 2.824, 23.547], [0.589, 0.751, 17.767], [4.17, 6.704, 22.074], [9.417, 0.34, 21.786], [8.63, 9.909, 13.824], [4.164, 5.267, 23.606], [9.919, 2.536, 17.75], [2.41, 2.864, 21.595], [0.67, 5.264, 23.61], [9.412, 8.118, 21.594], [5.919, 0.341, 21.783], [4.164, 6.919, 19.943], [0.643, 4.348, 19.784], [2.317, 4.49, 17.964], [2.342, 3.095, 19.542], [7.429, 6.911, 19.728], [4.138, 4.231, 19.653], [5.92, 9.369, 23.172], [5.913, 2.867, 21.592], [4.1, 5.618, 18.136], [7.665, 5.269, 23.61], [7.689, 0.689, 17.915], [7.712, 1.73, 19.779], [0.66, 2.822, 23.55], [9.414, 4.119, 23.184], [5.844, 8.172, 19.574], [5.919, 5.588, 21.79], [4.199, 9.463, 19.572], [7.667, 6.707, 22.08], [2.466, 10.551, 14.376], [5.562, 7.137, 17.78], [2.421, 9.366, 23.173], [0.671, 6.701, 22.078], [6.134, 8.635, 16.416], [2.522, 1.942, 17.793], [2.426, 8.113, 21.588], [7.66, 2.826, 23.553], [4.174, 8.075, 23.546], [9.418, 5.592, 21.798], [2.478, 8.285, 19.468], [4.167, 1.455, 22.072], [9.434, 3.324, 19.552], [0.841, 7.072, 19.876], [9.438, 10.39, 18.213], [0.881, 4.468, 15.843], [0.676, 8.072, 23.544], [9.481, 6.098, 14.858], [2.419, 5.586, 21.788], [9.418, 9.37, 23.178], [5.731, 1.813, 17.943], [4.578, 10.052, 16.616], [0.668, 10.513, 23.603], [7.493, 5.864, 17.96], [4.001, 0.486, 18.266], [4.093, 1.722, 19.967], [2.415, 0.338, 21.784], [0.666, 1.454, 22.077], [2.416, 4.118, 23.18], [2.596, 7.026, 17.929], [5.92, 8.116, 21.588], [3.517, 8.021, 10.926], [3.943, 4.921, 16.117], [9.198, 2.687, 14.256], [9.285, 3.676, 15.906], [0.746, 1.575, 15.735], [7.564, 4.631, 16.046], [4.264, 0.46, 14.885], [-0.012, 2.935, 11.628], [9.408, 5.009, 17.834], [0.156, 7.224, 16.957], [2.102, 2.675, 13.991], [7.66, 4.272, 19.547], [10.437, 9.496, 15.752], [1.94, 9.37, 12.746], [6.018, 3.17, 16.233], [2.591, 3.476, 15.862], [9.774, 7.862, 15.267], [7.082, 5.555, 11.687], [7.879, 2.111, 16.356], [5.877, 4.526, 17.868], [3.802, 8.843, 12.743], [7.854, 7.446, 16.625], [7.605, 0.851, 14.144], [5.748, 10.164, 13.811]]}, "run_times": ["melt and quench of 2 cells with the learned potential PET-MAD, 64 runs (168 atoms): 2,465 to 4,937 s each on 4 vCPUs (AMD EPYC, Intel Xeon).", "r²SCAN relaxation, 128 runs (168 atoms): 427 to 2,432 s each on 16 vCPUs (AMD EPYC, Intel Xeon).", "HSE06 single point, 4 runs (168 atoms): 837 to 1,033 s each on 16 vCPUs (AMD EPYC)."]}